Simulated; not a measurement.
{"formula": "Cu3Nb2O8", "space_group": "P-1", "property": "Bader charges", "method": {"name": "r²SCAN, with Bader's analysis of the density", "program": "our DFT code", "known_error": "In our tests on over 100 crystals, our DFT code's and VASP's mean charges of an element differed by 0.01 e in the median, and by about 0.3 e at most, in perchlorates, where our DFT code's match a calculation with all the electrons."}, "notes": ["Sites are numbered by element in the order of the structure's list, and are given only where an element's atoms differ by 0.05 e or more.", "A Bader charge is not an oxidation state: in a salt it's usually smaller, and in an alloy it also counts how the atoms share the space.", "Our own script averages the atoms' charges, and gives any maximum of the density on a bond between two like atoms of a non-metal or metalloid to those atoms.", "The remaining notes are on the crystal's structure and ground state.", "r²SCAN can choose the wrong magnetic order, or give one to a crystal that really has none."], "caution": "The crystal's structure or ground state is in some doubt; see the notes after the results.", "structure": {"cell": {"a": 5.184, "b": 5.468, "c": 6.039, "alpha": 73.09, "beta": 82.62, "gamma": 66.15}, "sites": [["Cu", "1a", 0, 0, 0], ["Cu", "2i", 0.4617, 0.0691, 0.2392], ["Nb", "2i", 0.2203, 0.5419, 0.6535], ["O", "2i", 0.171, 0.3105, 0.4016], ["O", "2i", 0.2385, 0.2022, 0.8987], ["O", "2i", 0.2657, 0.7446, 0.8329], ["O", "2i", 0.3625, 0.738, 0.3693]], "relaxed_in": "r²SCAN", "starting_structure": "a calculated one from the Materials Project"}, "values": {"mean_charges_e": {"Cu": 1.25, "Nb": 2.82, "O": -1.17}, "charges_of_unlike_sites_e": {"O1": -1.19, "O2": -1.17, "O3": -1.12, "O4": -1.2}, "mean_basin_volumes_Å3": {"Cu": 9.7, "Nb": 9.4, "O": 12.7}}, "ground_state": {"method": "r²SCAN", "program": "our DFT code", "energy_above_hull_meV_per_atom": 28, "magnetic_order": "antiferromagnetic"}, "notes_on_the_results": {"notes": ["The remaining notes are on the crystal's structure and ground state.", "Without a U, the gap in r²SCAN of a compound with moments on an open d shell can be several times too narrow."]}, "run_times": {"this_property": ["Our DFT code, r²SCAN single point with Bader charges (26 atoms, 144 k-points, spin-polarised): 49 s on 16 vCPUs (AMD EPYC)."]}}